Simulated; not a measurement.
{"property": "capture of carriers at a defect's level", "host": "Hf₀.₅Zr₀.₅O₂ in hafnia's polar orthorhombic form, with Hf and Zr in alternate (001) planes", "formula": "HfZrO4", "space_group": "Pc", "defect": "N on a site of O", "symbol": "N_O", "level": "(+5/+4)", "method": "Every value is calculated by DFT, and not measured, in our plane-wave PAW DFT code. Each is under its method's name: the screened hybrid HSE06; DD-r²SCAN, which is r²SCAN with a share of 1/ε∞ = 0.205 of unscreened exact exchange; the middle-range hybrid HISS; or plain r²SCAN, whose gap is too narrow. The cell has 144 sites, on r²SCAN's lattice, with one mean-value k-point and smooth cutoffs centred on 510 eV (HSE06 and HISS) and 540 eV (DD-r²SCAN and r²SCAN). Each charge's start came from a search of many sites, shapes and spins in r²SCAN and HSE06, on an earlier build. HSE06 relaxed those starts. To find two states that a downhill path joins, one charge's structure is then given the other charge and relaxed. Each method relaxed both states at those spins, and followed each along the line through the minima, with closed shells kept unpolarised. Lower electronic states were searched for at both minima's structures, and not at the other points. The points take a looser SCF tolerance than the default, which moved a test's energy by under 0.2 meV. Where the carrier leaves its orbital on the defect, the difference of the two curves is extended as a straight line. Levels have Kumagai and Oba's correction (Phys. Rev. B 89, 195205), and count from that method's own band edges. The ions beyond the cell are added, as a second vibration that a point charge displaces, to the relaxation energies, Huang–Rhys factors, light, barriers and cross-sections. Cross-sections follow Alkauskas, Yan and Van de Walle (Phys. Rev. B 90, 075202), on each method's anharmonic curves. All take HSE06's electron–phonon coupling with the bands within 26 meV of the edge, uncorrected for the cell's charge, and a point charge's Sommerfeld factor at HSE06's harmonic mean mass. That analysis is by our own code. There is no spin–orbit coupling, dispersion term, vibrational entropy or narrowing of the gap by vibrations.", "lab_check": {"result": "This kind missed most of the marks that were set before it was compared with measurements. Only its levels passed. The figures are HSE06's, mostly for Si, Ge and GaN, and no gate oxide or silicon nitride was checked.", "levels": "Passed in HSE06 and DD-r²SCAN, and missed in the other two. 55 of 57 were found, and missed by 0.13 eV on average (10% of the gap), and by up to 0.67. DD-r²SCAN's missed by 0.13, HISS's by 0.18 and r²SCAN's by 0.28. Differences within a host missed by 0.14 eV, which is 90% of their mean size, though those over 0.2 eV had the right sign in 93% of pairs. The only three in oxides (Ga₂O₃ and ZnO) were all about 0.4 eV too shallow (34 to 71% of their depth). HSE06's gaps of GaN and AlN are 8% too narrow, and the other hybrids' 5 to 16% too wide. Oxides' gaps may be further off.", "relaxation_energies": "Missed. 20 were too large by 0.17 eV on average (53% of the measured mean), as an offset and not a factor, and the other hybrids' were larger still. In GaN about 0.07 eV of that comes from how the measured ones are defined. Changes within a host were good to 28%, and those over 0.1 eV had the right sign in 96% of pairs. Ten phonon energies were 37% too low, largely as they leave out the ions beyond the cell.", "light": "Missed. All 16 energies were too low, by 0.45 eV on average (17%; DD-r²SCAN's missed by 12% and HISS's by 11%) and by up to 1.3 in ZnO, though changes over 0.2 eV within a host all had the right sign. Ten widths in GaN were within 11% on average, but their order was unreliable.", "cross_sections": "Missed badly. 30 of 44 got a value. The 16 that release under three times their relaxation energy were off by a median factor of 10, and by up to 10⁵. The other 14 were off by a median factor of about 6,000, and by up to 10¹⁰ or more, nearly all too low, as were all 7 at attractive centres.", "barriers": "Missed. The cross-sections' own had a value for only 11, which missed by 0.02 eV on average, or as much as their size. Of the 16 classical barriers on the curves, 8 were under 0.1 eV, and the rest were 0.12 to 2.3 eV. So a high barrier or a small cross-section here doesn't show that the real capture is slow."}, "known_error": "A random sample, of 69 levels of 25 defects, was repeated in HSE06 in a cell about twice as large, at one k-point. In gaps over 2 eV the levels moved by 0.3% of the gap on average, the relaxation energies by 1.5% of their mean and the barriers by 5% of theirs. In narrower gaps those were 1.3%, 7% and 27%, the last mostly in a few cases. Cross-sections typically moved under twofold, but at worst by over 10⁵ (in Ge). By the later, fuller set of those repeats, about one in nine distances between the minima, and one in seven Huang–Rhys factors, moved by 10% or more. Searching 26 crossings in all coordinates changed their barriers by about 20% of their mean, and lowered 5 by over 0.1 eV. In a small cell, VASP's HSE06 repeated 172 sums of the two relaxation energies to 0.3% of their mean in the wider gaps, and to 0.5% in the narrower. In one more it ended in another electronic state, and was 55% higher. A barrier that rests on an extended curve is rough. Searching 61 defects again, with three times the random moves, found a lower state at 7 of their 183 stable charges (4%).", "definitions": "Q is the mass-weighted distance along the straight line from the higher charge's minimum (x = 0) to the lower's (x = 1). A charge's relaxation energy is its energy at the other's structure above its own minimum. Its phonon energy is from the cell's curvature along Q about that minimum, and its Huang–Rhys factor counts the phonons in its relaxation. A barrier on the curves is the least classical energy at which the two states meet, with the carrier at its band's edge. Tunnelling or a crossing off the line can make a real activation energy far lower, and a repulsive centre's field adds to it. Marcus's is (released − λ)²/4λ, for the mean relaxation energy λ, where the two are within twofold. A capture is inverted if it releases more than the final charge's relaxation energy. Light's energies are vertical ones, between the level and that band's edge. They're given where they lie in the gap and both charges keep the carrier on the defect, and don't show that it glows. A width is at half height, for a Gaussian. It takes one vibration along the line for all those in the cell, and so is narrower than they would give wherever soft and stiff ones both take part. A cross-section is for direct capture by many phonons alone, into one final structure, and is the coefficient over √(3kT/m), with the density-of-states mass. It leaves out capture through excited or hydrogen-like states, other vibrations, Auger capture and light, so a real one can be far larger. The carrier is taken to be in its band, though many oxides trap holes by themselves. A host's atom between the sites, with an empty site beside it, has sometimes just swung aside by about 1 Å, with its bonds whole. A small v is a vacancy.", "notes_with_values_in_HSE06_unless_they_name_another_method": ["In this host HSE06 traps a hole with no defect, about 0.35 eV from its band's edge. So a defect binds one only by as much as its level is deeper than that.", "Some of these results are doubtful; see the notes after them."], "band_gap_eV": {"HSE06": 5.62, "DD-r²SCAN": 6.33, "HISS": 6.49, "r²SCAN": 4.47}, "level_above_valence_band_eV": {"HSE06": 3.88, "DD-r²SCAN": 4.22, "HISS": 4.54, "r²SCAN": 0.1}, "distance_between_the_minima_u½Å": {"HSE06": 5.35, "DD-r²SCAN": 5.27, "HISS": 5.27, "r²SCAN": 9.09}, "longest_move_of_an_atom_Å": {"HSE06": 0.32, "DD-r²SCAN": 0.31, "HISS": 0.31, "r²SCAN": 1.22}, "part_of_each_relaxation_energy_from_ions_beyond_the_cell_eV": 0.29, "states": [{"charge": 5, "net_spin_μB": 0, "structure_in_HSE06": "One O lies between the sites, with 1 N at 1.37 Å, 2 Zr at 2.17 to 2.36 Å and 3 O at 2.21 to 2.67 Å. One N lies between the sites, with 3 O at 1.37 to 1.39 Å, 1 Hf at 2.21 Å and 2 Zr at 2.65 to 2.83 Å. A 4-fold site of O is empty, 1.42 Å from the O and 1.47 Å from the N. A 4-fold site of O is empty, 1.32 Å from the O and 2.63 Å from the N. The two empty sites are 2.56 Å apart. Those two atoms are 1.37 Å apart. Of the host's other atoms, these have drawn together: Zr–O from 3.23 to 2.41 Å and Hf–O from 3.28 to 2.44 Å.", "relaxation_is_a_rough_one_from_an_extended_curve_in": "r²SCAN", "relaxation_energy_eV": {"HSE06": 1.35, "DD-r²SCAN": 1.4, "HISS": 1.48, "r²SCAN": 1.13}, "phonon_energy_meV": {"HSE06": 19, "DD-r²SCAN": 20, "HISS": 20, "r²SCAN": 54}, "Huang_Rhys_factor": {"HSE06": 58.0, "DD-r²SCAN": 60.0, "HISS": 62.0, "r²SCAN": 19.0}}, {"charge": 4, "net_spin_μB": 1, "structure_in_HSE06": "One N lies between the sites, with 3 O at 1.38 to 1.39 Å, 1 Hf at 2.17 Å and 2 Zr at 2.67 to 2.82 Å. A 4-fold site of O is empty, 1.30 Å from the O and 1.52 Å from the N. A 4-fold site of O is empty, 1.47 Å from the O and 2.76 Å from the N. The two empty sites are 2.56 Å apart. Those two atoms are 1.38 Å apart. Of the host's other atoms, these have drawn together: Zr–O from 3.23 to 2.62 Å.", "relaxation_is_a_rough_one_from_an_extended_curve_in": "r²SCAN", "relaxation_energy_eV": {"HSE06": 1.21, "DD-r²SCAN": 1.29, "HISS": 1.37, "r²SCAN": 4.61}, "phonon_energy_meV": {"HSE06": 20, "DD-r²SCAN": 21, "HISS": 21, "r²SCAN": 37}, "Huang_Rhys_factor": {"HSE06": 50.0, "DD-r²SCAN": 52.0, "HISS": 54.0, "r²SCAN": 120.0}}], "electron_capture": {"reaction": "N_O(+5) + e⁻ → N_O(+4)", "centre": "attractive", "energy_released_eV": {"HSE06": 1.74, "DD-r²SCAN": 2.11, "HISS": 1.95, "r²SCAN": 4.37}, "barrier_rests_on_an_extended_curve_in": "HSE06, DD-r²SCAN, HISS and r²SCAN", "barrier_on_the_curves_eV": {"HSE06": "0.0 to 0.1, by where the extension begins", "DD-r²SCAN": "0.1 to 0.3, by where the extension begins", "HISS": "0.0 to 0.1, by where the extension begins", "r²SCAN": 0.01}, "Marcus's_barrier_eV": {"HSE06": 0.04, "DD-r²SCAN": 0.11, "HISS": 0.05}, "emitted_light_eV": {"HSE06": 0.53, "DD-r²SCAN": 0.82, "HISS": 0.58}, "absorbed_light_that_frees_the_carrier_eV": {"HSE06": 3.09, "DD-r²SCAN": 3.51, "HISS": 3.44}, "no_cross_section": "The curves give none."}, "hole_capture": {"reaction": "N_O(+4) + h⁺ → N_O(+5)", "centre": "repulsive", "energy_released_eV": {"HSE06": 3.88, "DD-r²SCAN": 4.22, "HISS": 4.54, "r²SCAN": 0.1}, "Marcus's_barrier_eV": {"HSE06": 1.32, "DD-r²SCAN": 1.54, "HISS": 1.7}, "emitted_light_eV": {"HSE06": 2.53, "DD-r²SCAN": 2.82, "HISS": 3.06}, "its_width_at_0_K_eV": {"HSE06": 0.47, "DD-r²SCAN": 0.48, "HISS": 0.49}, "absorbed_light_that_frees_the_carrier_eV": {"HSE06": 5.09, "DD-r²SCAN": 5.51, "HISS": 5.91}, "doubts_on_the_cross_section": "A point charge overstates the repulsion of so heavy or weakly screened a carrier.", "direct_multiphonon_cross_section_at_300_K_cm²": {"HSE06": "under 1e-24", "DD-r²SCAN": "under 1e-24", "HISS": "under 1e-24"}, "in_HSE06": {"coupling_eV_per_u½Å": 0.011, "coupling_taken_at": "N_O(+4)", "Sommerfeld_factor_at_300_K": 1e-06}}, "agreement_between_methods": {"the_level_lies": {"in the gap's upper half": "HSE06, DD-r²SCAN and HISS", "in the gap's lower half": "r²SCAN"}, "the_electron's_capture_is": {"inverted": "HSE06, DD-r²SCAN and HISS", "not inverted": "r²SCAN"}, "the_hole's_capture_is": {"inverted": "HSE06, DD-r²SCAN and HISS", "not inverted": "r²SCAN"}, "range_of_λ_among_the_hybrids_as_percent_of_its_mean": 11}, "atoms_in_HSE06": {"orbital_that_takes_the_carrier": "By Löwdin's projections at x = 0.5 and one k-point, which can make like atoms differ, it has 33% on Hf4 (mostly d), 22% on Zr1 (mostly d) and 11% on Zr2 (mostly d), and 4% on the half of the atoms that is furthest from the defect.", "bonds_and_near_distances_that_change_most_Å_from_+5_to_+4": ["Hf4–O13 2.439 → 3.058", "Zr1–Hf4 3.78 → 3.40", "Zr2–O12 2.405 → 2.617", "Hf4–O11 1.998 → 2.095", "O1–Hf3 2.962 → 3.050", "O9–Hf4 2.342 → 2.256", "Zr1–O10 1.970 → 2.057"], "columns": "atom | place at x = 0, in Å from the defect's middle | move to x = 1, in Å | moments at x = 0 and 1, in μB | Bader charges likewise", "nearest_atoms": ["O1 | 0.04 -0.02 0.28 | 0.05 0.02 -0.14 | 0.00 0.05 | -0.86 -0.91", "N1 | 0.36 0.90 -0.68 | 0.02 0.07 -0.10 | 0.00 0.03 | 0.38 0.37", "O2 | 1.57 1.54 -0.45 | 0.02 0.06 -0.07 | 0.00 0.00 | -0.87 -0.88", "O3 | -0.60 1.91 -0.58 | 0.00 0.02 -0.04 | 0.00 0.00 | -0.88 -0.87", "Zr1 | -2.04 0.56 0.39 | 0.10 -0.08 0.06 | 0.00 0.22 | 2.69 2.57", "Hf1 | 1.42 0.55 -2.58 | 0.02 0.01 -0.05 | 0.00 0.00 | 2.72 2.71", "O4 | -0.16 -0.50 3.71 | 0.05 0.05 0.12 | 0.00 0.03 | -1.41 -1.42", "O5 | -0.29 -0.46 -3.41 | 0.00 0.00 -0.01 | 0.00 0.00 | -1.40 -1.40", "O6 | -0.68 -2.66 -0.54 | -0.04 -0.02 0.01 | 0.00 0.02 | -1.37 -1.38", "Zr2 | 1.18 -2.09 0.43 | -0.07 0.05 -0.02 | 0.00 0.09 | 2.73 2.69", "Hf2 | -1.41 -1.94 -2.35 | -0.01 0.01 0.00 | 0.00 0.00 | 2.77 2.76", "Hf3 | 1.36 0.69 2.84 | 0.00 -0.01 -0.01 | 0.00 0.04 | 2.78 2.77", "O7 | 0.22 -2.73 2.09 | 0.10 -0.05 0.02 | 0.00 0.03 | -1.37 -1.39", "O8 | 2.43 -0.74 -1.11 | 0.01 0.03 -0.03 | 0.00 0.00 | -1.40 -1.40", "Hf4 | -1.61 -2.06 3.06 | 0.12 0.18 -0.22 | 0.00 0.32 | 2.78 2.48", "O9 | -2.93 -0.84 1.57 | -0.12 -0.01 0.01 | 0.00 0.04 | -1.39 -1.40", "O10 | -3.42 1.63 -0.54 | 0.01 -0.05 0.05 | 0.00 0.01 | -1.33 -1.35", "O11 | -0.77 -2.83 4.71 | -0.06 0.04 -0.09 | 0.00 0.01 | -1.34 -1.35", "O12 | 2.77 -3.28 1.79 | 0.09 -0.06 0.07 | 0.00 0.00 | -1.39 -1.39", "O13 | -3.26 -3.33 4.33 | -0.19 -0.17 0.20 | 0.00 0.00 | -1.40 -1.37"]}, "curves_in_HSE06": {"columns": "x | Q in u½Å | the cell's energy in eV above its own minimum, of N_O(+5) | of N_O(+4). Brackets mark a point that the curve leaves out, as one charge's electrons are changing their state there or before it, and a dash one that wasn't obtained.", "points": ["-1.05 | -5.61 | 2.686 | –", "-0.84 | -4.52 | 1.472 | –", "-0.61 | -3.29 | 0.661 | –", "-0.35 | -1.88 | 0.185 | (1.238)", "0.00 | 0.00 | 0.000 | (0.920)", "0.25 | 1.34 | 0.073 | 0.598", "0.50 | 2.68 | 0.277 | 0.294", "0.75 | 4.01 | 0.605 | 0.079", "1.00 | 5.35 | 1.067 | 0.000", "1.34 | 7.16 | 1.939 | 0.169", "1.63 | 8.72 | 2.948 | 0.622", "1.92 | 10.29 | 4.250 | 1.418", "2.22 | 11.89 | 5.890 | 2.616"]}, "host_crystal": {"primitive_cell_Å": ["0.0000 5.0511 0.0000", "-0.0077 0.0000 5.0781", "5.2654 0.0000 -0.0080"], "supercell_matrix": [[-2, 1, -1], [1, -2, -1], [-1, -2, 1]], "nearest_image_Å": 12.5, "means_over_directions_in_r²SCAN": {"optical_permittivity": 4.88, "static_permittivity": 23.6, "mean_longitudinal_optical_phonon_meV": 83}, "masses_of_one_band_and_valley_in_HSE06": {"electron": {"density_of_states": 1.8, "harmonic_mean": 1.8}, "hole": {"density_of_states": 2.5, "harmonic_mean": 1.7}}}, "notes_on_the_results": {"notes_with_values_in_HSE06_unless_they_name_another_method": ["In N_O(+5), N has left its site.", "This N_O(+4) lies 2.76 eV above the lowest that was found at that charge, and so is metastable. The level between the two charges' lowest states is at 1.13 eV from the valence band's edge.", "In N_O(+4), N has left its site.", "N_O(+4) is never the lowest charge (a negative U), by at least 0.00 eV: +5 and +3 are equal at 1.12 eV from the valence band's edge.", "In HSE06, DD-r²SCAN, HISS and r²SCAN the charge correction of N_O(+5) is large or fits poorly, so the level is less sure.", "In HSE06, DD-r²SCAN, HISS and r²SCAN the carrier changes its orbital on the defect between the minima. The curves keep to one orbital, so barriers beyond that change are less sure.", "In DD-r²SCAN the range of the electron's barrier includes an extension from a point at which two orbitals seem to mix, which tends to be too high.", "In r²SCAN an atom ended over 0.25 Å from its start, so the values are for another structure than HSE06's.", "In r²SCAN a curve has a hump between the minima, so the straight line is a poor path, and its barriers, phonon energies and cross-sections may be far off.", "At charges of +5 and above the search for structures is much less sure in this polar host."]}, "run_times": ["HSE06 relaxation and search for lower electronic states in our DFT code, 4 runs (144 atoms): 27 to 34 s each on one H100.", "HSE06 in our DFT code: both charges' relaxations, the points of both curves, and the searches for lower electronic states (144 atoms): 189 s on one H100.", "HSE06 relaxation of the perfect supercell, and band edges in the primitive cell, in our DFT code (144 atoms): 24 s on one H200.", "HSE06 electron–phonon couplings with the band edges in our DFT code (144 atoms): 143 s on one H100.", "DD-r²SCAN in our DFT code: both charges' relaxations, the points of both curves, and the searches for lower electronic states (144 atoms): 239 s on one H100.", "DD-r²SCAN relaxation of the perfect supercell, and band edges in the primitive cell, in our DFT code (144 atoms): 24 s on one H200.", "HISS in our DFT code: both charges' relaxations, the points of both curves, and the searches for lower electronic states (144 atoms): 244 s on one H100.", "HISS relaxation of the perfect supercell, and band edges in the primitive cell, in our DFT code (144 atoms): 34 s on one H200.", "r²SCAN in our DFT code: both charges' relaxations, the points of both curves, and the searches for lower electronic states (144 atoms): 1,798 s on 32 vCPUs (AMD EPYC 9755).", "r²SCAN relaxation of the perfect supercell, and band edges in the primitive cell, in our DFT code (144 atoms): 17 s on 32 vCPUs (AMD EPYC)."]}